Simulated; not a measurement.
{"formula": "Sr2Zr3O8", "space_group": "C2/m", "property": "point defect", "of": {"defect": "Zr on Sr's site"}, "method": {"name": "HSE06 supercell at one k-point, with the atoms held where r²SCAN left them after a search in PBEsol, and corrected for its size", "program": "VASP 6.6.1, with our DFT code for the band gap and the permittivities, and pydefect 0.10.1 for the correction"}, "notes": ["Charges from +2 to 0 were calculated, in a supercell of 65 atoms whose images lie 10.0 Å apart. There, at one mean-value k-point, away from Γ, VASP relaxed eleven defect structures with PBEsol, and then, with r²SCAN, the best at each charge that the defect held. A relaxation stops, often at its first step in the second functional, once it is predicted to gain under 4 meV more in the first or 8 meV in the second, and that gain is counted. One that runs out of steps may have up to 50 meV left. The size correction (after Kumagai and Oba) uses a static permittivity of 9.8 to 19.8 by axis.", "Where Zr has a partly filled d or f shell, its levels are less sure, since its structures and spins come from semilocal functionals, and a hybrid too can misplace such a shell.", "Only the nearest neighbours are listed, so longer bonds may be left out.", "The remaining notes are on the crystal's structure and ground state.", "The gap in r²SCAN is typically 20 to 30% too narrow, by our tests."], "caution": "Some of these results are doubtful; see the notes after them.", "structure": {"cell": {"a": 11.857, "b": 6.581, "c": 5.492, "beta": 110.93}, "sites": [["Sr", "4i", 0.2801, 0, 0.842], ["Zr", "2a", 0, 0, 0], ["Zr", "4h", 0, 0.2631, 0.5], ["O", "4i", 0.0966, 0, 0.4079], ["O", "4i", 0.3972, 0, 0.5465], ["O", "8j", 0.1037, 0.2163, 0.8916]], "relaxed_in": "r²SCAN", "starting_structure": "a guess, made by putting other elements into a structure that a learned potential had relaxed, and scaling its cell"}, "values": {"host_band_gap_eV": 5.5, "stable_charges": null, "transition_levels": [{"charges": "+2/+1", "above_valence_band_eV": null, "below_conduction_band_eV": null}, {"charges": "+1/0", "above_valence_band_eV": null, "below_conduction_band_eV": null}]}, "ground_state": {"method": "r²SCAN", "program": "our DFT code", "energy_above_hull_meV_per_atom": 62, "magnetic_order": "none"}, "notes_on_the_results": {"notes": ["VASP then ran HSE06 on two of the defect's structures and on the perfect cell, with the atoms held. Those are the states that were stable in r²SCAN or might become so, with any other spin that lay lowest in PBEsol but that neither of the two could hold, and the hybrid hasn't tested any other charge. The valence-band top is the perfect cell's highest level, moved by r²SCAN's step from its k-point to the true top, and the gap of 5.5 eV is HSE06's by our DFT code.", "As the Fermi level rises through the gap, the defect's charge seems to go from +2 to +1, then 0. (+2/+1) isn't settled: at a charge of +1, the study in r²SCAN, with self-interaction taken out, traps its electron, and the hybrid binds it less than that study does, and by under 0.6 eV if at all, on a structure from that study. (+1/0) isn't settled: at a charge of +1, the study in r²SCAN, with self-interaction taken out, traps its electron, and the hybrid binds it less than that study does, and by under 0.6 eV if at all, on a structure from that study. It isn't known whether the defect can turn negative.", "Counting from the valence-band top, the study from r²SCAN's energies, in the same gap, has (+2/+1) at 4.54 eV; (+1/0) not settled. That study's energy at a charge of +1 isn't plain r²SCAN's, whose self-interaction tends to spread a carrier. The trapped electron's energy is taken from its orbital, as calculated in the same structure without that carrier.", "At a charge of +2, it has 6 O at 2.10 to 2.43 Å, where Sr had 6 O at 2.47 to 2.62 Å.", "With self-interaction taken out, the study in r²SCAN traps an electron 0.96 eV from the conduction-band bottom, at a charge of +1. Methods can differ by half an eV or more on such a carrier, even on one structure.", "These further numbers aren't settled. A state at a charge of +1 isn't counted, since a carrier is bound less than in r²SCAN with its self-interaction taken out. If it is counted, then by HSE06's own states, at +2 and +1, (+2/+1) lies 0.55 eV below the conduction-band bottom.", "HSE06 often makes so wide a gap too narrow, by a few tenths of an eV or, in the widest, by over 2 eV, so levels may lie further from one edge or both than is given, and one just inside the true gap may be missed."], "on_the_method": {"known_error": "This sort of defect wasn't checked systematically, but donors' levels deeper than 0.1 eV were 0.3 eV from measured ones on average, and anion vacancies' 0.5 eV."}}, "run_times": {"this_property": ["Our DFT code, r²SCAN single point (13 atoms, 48 k-points): 6 s on 4 vCPUs (AMD EPYC).", "Our DFT code, HSE06 single point with band energies (13 atoms, 30 k-points, bands at 6 k-points): 82 s on 16 vCPUs (AMD EPYC).", "Our DFT code, r²SCAN single point with band energies (13 atoms, 100 k-points, bands at 4 k-points): 10 s on 4 vCPUs (AMD EPYC).", "Our DFT code, r²SCAN DFPT Γ-point phonons, permittivity and Born charges with their ground state (13 atoms, 48 k-points, further k-points of its own for the field's response): 20 s on 16 vCPUs (AMD EPYC).", "pydefect, finite-size charge corrections, 17 runs: 2 to 4 s each on 4 vCPUs (AMD EPYC), summing to 48 s.", "Its runs, timed or not, include those on the perfect crystal, and the semilocal search for the defect's structures."]}}